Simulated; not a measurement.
{"formula": "RbFe2Te3", "space_group": "Cmcm", "property": "electronic permittivity and Born charges", "method": {"name": "HSE06 perturbation theory, with the ions held, on the structure from r²SCAN+rVV10, in its magnetic order and averaged over that order's domains", "program": "dft", "known_error": "In our tests of HSE06 on 15 magnetic insulators, beside four in which it gave no value or didn't finish, the electronic permittivity was typically 6% from the measured one, and no crystal's mean error was much over 10%, except in two compounds of Eu, whose values were 20 and 51% too high."}, "notes": ["The indices and the reflectance, at normal incidence, hold well below the gap and above the vibrations, and the polarisability is by Clausius and Mossotti's relation. A single permittivity is a mean over directions, and the single index and the reflectance follow from the mean electronic permittivity. The principal indices are listed lowest first, and the birefringence is their spread.", "Tensors have x along a and y in the plane of a and b, and a Born tensor is that of the atom at its site's listed position, with a row for each direction of the field. An element's sites are numbered in the structure's order.", "The structure's stability wasn't tested in HSE06.", "The values leave out spin–orbit coupling.", "The remaining notes are on the crystal's structure and ground state.", "r²SCAN's large moments can open a gap in a chalcogenide or pnictide of Fe, Co or Ni that is really a metal, as FeSe is, though a real gap may also be over twice as wide.", "r²SCAN+rVV10 can choose the wrong magnetic order, or give one to a crystal that really has none."], "caution": "Some of these results are doubtful; see the notes after them.", "structure": {"cell": {"a": 9.967, "b": 12.558, "c": 6.022}, "sites": [["Rb", "4c", 0, 0.1577, 0.25], ["Fe", "8e", 0.3636, 0, 0], ["Te", "4c", 0, 0.6305, 0.25], ["Te", "8g", 0.2223, 0.881, 0.25]], "relaxed_in": "r²SCAN+rVV10", "starting_structure": "a calculated one from the Materials Project"}, "values": {"electronic_permittivity": 8.02, "refractive_index": 2.83, "principal_refractive_indices": [2.512, 2.833, 3.118], "birefringence": 0.606, "reflectance_below_the_gap": 0.229, "electronic_polarisability_Å3_per_formula_unit": 31.5, "electronic_permittivity_tensor": [[8.02, 0, 0], [0, 6.31, 0], [0, 0, 9.72]], "born_charges_e": [{"site": "Rb", "mean": 1.5, "tensor": [[1.69, 0, 0], [0, 1.44, 0], [0, 0, 1.37]]}, {"site": "Fe", "mean": 1.21, "tensor": [[0.41, 0, 0], [0, 0.64, -0.51], [0, -0.29, 2.56]]}, {"site": "Te1", "mean": -0.42, "tensor": [[1.26, 0, 0], [0, -0.28, 0], [0, 0, -2.23]]}, {"site": "Te2", "mean": -1.75, "tensor": [[-1.88, -1.53, 0], [-0.86, -1.22, 0], [0, 0, -2.13]]}]}, "ground_state": {"method": "r²SCAN+rVV10", "program": "dft", "energy_above_hull_meV_per_atom": 0, "magnetic_order": "antiferromagnetic"}, "notes_on_the_results": {"notes": ["Those differ slightly, which adds to the error of any difference between the runs, and can by itself fail a check.", "The field's first k-mesh was too coarse, so HSE06's response is from a finer one.", "Where the gap without exact exchange is narrow or closed, as it is here, HSE06's electronic permittivity can be far off."]}, "run_times": {"this_property": ["HSE06 single point (24 atoms, 12 k-points, spin-polarised): 83 s on 16 vCPUs (AMD EPYC).", "HSE06 DFPT permittivity and Born charges with their ground state (24 atoms, 12 k-points, spin-polarised): 5.0 h on 32 vCPUs (Intel Xeon).", "PBEsol+U single point (24 atoms, 12 k-points, spin-polarised): 14 s on 4 vCPUs (AMD EPYC).", "PBEsol+U single point (24 atoms, 48 k-points, spin-polarised): 28 s on 16 vCPUs (AMD EPYC).", "PBEsol+U single point with band energies, 2 runs (24 atoms, 48 k-points, spin-polarised): 48 s (bands at 58 k-points) and 1.7 min (bands at 89 k-points) on 16 vCPUs (AMD EPYC).", "HSE06 DFPT permittivity and Born charges with their ground state (24 atoms, 50 k-points, further k-points of its own for the field's response, spin-polarised): 89 min on 32 vCPUs (Intel Xeon).", "Together these used 210 vCPU-hours."]}}